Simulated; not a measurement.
{"formula": "Sc2Co21B6", "space_group": "Fm-3m", "property": "dilute substitutional solute", "of": {"solute": "Cu"}, "method": {"name": "r²SCAN supercell, relaxed in a fixed cell and corrected for its strain", "program": "dft", "known_error": "In pure non-magnetic metals, plain r²SCAN missed 22 measured heats of solution by 0.13 eV on average and up to 0.5, 32 changes of volume by 0.6 Å³ and up to 3.8, with transition metals' the worst, and 18 bindings with a vacancy by 0.07 eV and up to 0.2, and all three heats at saturation were 0.3 to 0.7 eV too high; no compound was checked; no magnet was checked in this functional."}, "notes": ["One atom of Cu took the place of one of Co or Sc or B in a ferromagnetic supercell of 116 atoms that repeats every 10.5 Å, and the atoms were relaxed in the fixed cell. Each of five unlike sites was calculated.", "An element's sites are numbered in the order in which the structure lists them.", "The remaining notes are on the crystal's structure and ground state.", "r²SCAN puts the magnetic metals Cr, Fe and Co too low in energy beside many of their compounds, so one that has been made can seem unstable, most of all where that element is among its competing phases.", "r²SCAN can give a metal moments that are too large, or that the real one lacks, and can choose the wrong order."], "values": {"replaces": "Co", "site": ["Co", "4a", 0, 0, 0], "heat_of_solution_from_its_element_eV": 0.2, "chemical_potential_of_the_replaced_atom_for_that_heat_from_its_element_eV": 0.0, "heat_of_solution_at_saturation_eV": 0.2, "change_of_volume_Å3_per_solute_atom": -0.4}, "structure": {"cell": {"a": 10.526}, "sites": [["Sc", "8c", 0.25, 0.25, 0.25], ["Co", "4a", 0, 0, 0], ["Co", "32f", 0.3868, 0.3868, 0.3868], ["Co", "48h", 0, 0.1719, 0.1719], ["B", "24e", 0.2684, 0, 0]], "relaxed_in": "r²SCAN", "starting_structure": "a calculated one from the Materials Project"}, "ground_state": {"method": "r²SCAN", "program": "dft", "energy_above_hull_meV_per_atom": 43, "magnetic_order": "ferromagnetic"}, "notes_on_the_results": {"notes": ["Its heat of solution on Co1 is 0.20 eV, counted from fcc Cu (space group Fm-3m). By these energies the host lies above a mixture of other phases, and so can't grow in equilibrium. The conditions that those would set stand in for its growth, and of them the one that favours the solute most is taken, with a chemical potential, counted from the element at 0 K, of 0.00 eV for Co, in equilibrium with elemental Co. The heat would be 0.31 eV on Co2, 0.38 eV on Co3, 0.51 eV on Sc and 2.66 eV on B, in the growth that favours each. None of the compounds of Cu that were calculated would form first in that growth, so the heat at saturation is the same. The higher the heat at saturation, the less dissolves. The host lies 43 meV per atom above its competing phases of other formulas, and is taken as level with them for the chemical potentials, which is a convention: setting them by the host and some of those phases could move a heat by many times that much.", "With the Cu on Co1, relaxing moves the nearest atoms: 12 Co by 0.01 Å outwards; 6 B by under 0.01 Å. The Cu stays on the site, and as nearest neighbours has 12 Co at 2.56 Å and 6 B at 2.82 Å. By the cell's stress and the host's bulk modulus, each atom of Cu would shrink the crystal by 0.4 Å³, or 4% of a mean atom's volume. The Cu has next to no moment. It changes the crystal's net moment by −3.17 μB.", "On Co2 the Cu would change the volume by +0.6 Å³, has next to no moment, and has 3 B at 2.14 Å, 3 Co at 2.41 Å and 1 Sc at 2.53 Å. On Co3 it would change the volume by +0.1 Å³, has next to no moment, and has 2 B at 2.14 Å and 6 Co at 2.42 to 2.56 Å. On Sc it would change the volume by −4.8 Å³, has a moment of 0.18 μB along the host's, and has 16 Co at 2.38 to 2.85 Å. On B it would change the volume by +10.5 Å³, has a moment of 0.21 μB along the host's, and has 9 Co at 2.23 to 2.62 Å.", "No site between the atoms was calculated. Each cell was relaxed again after the Cu had been pushed 0.3 Å off its place, so that no symmetry could hold it. That gained no more than 0.02 eV. A lower form may still have been missed. Zero-point motion and the entropy of vibrations are left out."]}, "run_times": {"this_property": ["Choice of a supercell, 2 runs: 2 s each on 16 vCPUs.", "r²SCAN single point, 18 runs (spin-polarised): from 20 s (29 atoms, 8×8×8 k-mesh) to 26 min (116 atoms, 128 k-points) on 16 vCPUs, summing to 2.1 h.", "r²SCAN relaxation in a fixed cell, 15 runs (116 atoms, 3×3×3 k-mesh, spin-polarised): from 1.9 min to 35 min (both of those: 5 steps) on 16 vCPUs, summing to 3.0 h.", "Together these used 81 vCPU-hours.", "Its runs, timed or not, include those on the perfect crystal, but not any shared ones behind its elements' energies and its competing phases."]}}